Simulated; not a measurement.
{"formula": "Sr2MgGa3Ge4", "space_group": "P-4m2", "property": "plasma frequency and Fermi velocity", "method": {"name": "r²SCAN", "program": "The DFT code and BoltzTraP2 26.3.1", "known_error": "In our tests on 28 metals, its plasma frequencies missed the measured ones by 13% in the median and were mostly too high, most of all in the magnets Fe and FeSn, at 1.7 and 2.6 times the measured."}, "notes": ["BoltzTraP2 interpolated the bands from 234 irreducible k-points. The sums over the Fermi surface are at 300 K, without spin–orbit coupling. The plasma frequency is Drude's, unscreened. All electrons are taken to have one mean free path λ, which isn't calculated. Correlations that make electrons heavier are left out."], "values": {"plasma_frequency_eV": 5.42, "rms_fermi_velocity_1e5_m_per_s": 10.1, "resistivity_times_mean_free_path_1e-16_ohm_m2": 18.4, "lowest_plasma_frequency_eV": 1.58, "highest_plasma_frequency_eV": 6.54, "resistivity_times_mean_free_path_along_best_axis_1e-16_ohm_m2": 13.0, "resistivity_times_mean_free_path_along_worst_axis_1e-16_ohm_m2": 107}, "structure": {"cell": {"a": 4.669, "c": 10.203}, "sites": [["Sr", "2g", 0, 0.5, 0.2619], ["Mg", "1a", 0, 0, 0], ["Ga", "1b", 0.5, 0.5, 0], ["Ga", "2g", 0, 0.5, 0.6168], ["Ge", "1c", 0.5, 0.5, 0.5], ["Ge", "1d", 0, 0, 0.5], ["Ge", "2g", 0, 0.5, 0.8648]], "relaxed_in": "r²SCAN", "starting_structure": "a calculated one from the Alexandria database"}, "ground_state": {"method": "r²SCAN", "program": "dft", "energy_above_hull_meV_per_atom": 78, "magnetic_order": "none"}, "notes_on_the_results": {"notes": ["The plasma frequency is 6.54 eV in the ab plane and 1.58 along c, with a root mean square of 5.42. On their own k-mesh, these sums have 0.25 states per eV and atom at the Fermi level.", "The resistivity times λ is 13.0 × 10⁻¹⁶ Ω m² in the ab plane and 107 along c, with a harmonic mean of 18.4."]}, "run_times": {"this_property": ["r²SCAN single point with band energies (10 atoms, 196 k-points, bands at 42 k-points): 29 s on 4 vCPUs (AMD EPYC).", "r²SCAN single point with band energies, 4 runs (10 atoms, 196 k-points): from 14 s (bands at 105 k-points) to 22 s (bands at 320 k-points) on 16 vCPUs (AMD EPYC), summing to 72 s.", "BoltzTraP2, band interpolation and Boltzmann transport, 3 runs (10 atoms, 5 bands): from 8 s (42 irreducible k-points) to 8 s (234 irreducible k-points) on 4 vCPUs (AMD EPYC), summing to 24 s.", "Together these used 23 vCPU-minutes."]}}